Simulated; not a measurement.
{"title": "Later ligand exchange, on α-cristobalite SiO₂(101) with 4.9 single silanols per nm²: first SiCl₄ binds at O–H and loses Cl as HCl; and in this step the grafted group loses Cl as HCl to another O–H", "sort": "later ligand exchange", "process": "Steps of this sort occur in a precursor's half-cycle of atomic layer deposition. These molecules and this surface are one of many combinations that were calculated for comparison, and need not be a working process.", "equation": "O–H* + O–SiCl₃* → (O)₂SiCl₂* + HCl", "notation": "A star marks what is bound to the surface. The atoms before a grafted atom count the surface's hydrogens that its ligands have taken, and it may be bonded to more.", "surface": "α-cristobalite SiO₂(101) with 4.9 single silanols per nm², carrying the product of O–H* + SiCl₄ → O–SiCl₃* + HCl. Its Si atom is bonded to one O of the face's own", "molecules": ["SiCl₄, silicon tetrachloride", "HCl, hydrogen chloride"], "series": [{"series": "on several surfaces: first SiCl₄ binds at X–H and loses Cl as HCl; and in this step the grafted group loses Cl as HCl to another X–H", "what_changes": "the surface", "here": "α-cristobalite SiO₂(101) with 4.9 single silanols per nm²"}, {"series": "on α-cristobalite SiO₂(101) with 4.9 single silanols per nm²: first MCl₄ binds at O–H and loses Cl as HCl; and in this step the grafted group loses Cl as HCl to another O–H", "what_changes": "the central atom M", "here": "Si"}, {"series": "on α-cristobalite SiO₂(101) with 4.9 single silanols per nm²: first a precursor of Si binds at O–H and loses Cl as HCl; and in this step the grafted group loses Cl as HCl to another O–H", "what_changes": "the rest of the precursor", "here": "SiCl₄"}, {"series": "on α-cristobalite SiO₂(101) with 4.9 single silanols per nm²: SiCl₄ loses one Cl after another, the first as it arrives from the gas", "what_changes": "the number of ligands already lost", "here": 1}], "method": {"slab": "The slab was cut from the bulk crystal, with two sheets of tetrahedra. Its lowest layers are held at the bulk's places, and their cut bonds are capped with H. Its top was annealed with the learned potential PET-MAD-S 1.6, and r²SCAN+rVV10 then chose among several forms. The cell has r²SCAN+rVV10's own lattice constants. For this record DFT relaxed all but the 40 held atoms of the slab's 115 (Si₃₃H₁₅O₆₄Cl₃), in a periodic cell of 12.86 by 12.86 Å at 99° (1.63 nm²) that is 22.5 Å high.", "dft": "Plane-wave PAW DFT in our DFT code, with a cutoff of 540 eV (around which the plane waves fade out), the Γ point alone, Gaussian smearing of 0.01 eV and a dipole correction. Each gas is one molecule in a box, at the same cutoff. Structures were converged on r²SCAN+rVV10's own forces, to 0.03 eV/Å unless a doubt says otherwise, by our optimiser, in which a learned potential only chooses the next point. Each energy is then a single point with a search for lower electronic states, magnetic ones included. The values in HSE06-D3(BJ), rev-vdW-DF2, RPBE and ωB97M-V are such single points on r²SCAN+rVV10's structures, and not those methods' own minima or saddles. RPBE has no dispersion term, so can put a state that dispersion binds, as it does a large adsorbed molecule, far too high.", "search": "Paths were searched with the potential PET-MAD (PET-MAD-S 1.6, learned from r²SCAN without spin), with D3(BJ) added. From 18 choices of reacting atoms it relaxed 224 poses with the bonds half made, tried to climb from 32 of them to saddles, and drove the bonds from 20 other starts, and found 45 paths, repeats included. The choices were of these sorts: at an OH bonded to one Si, with that group's own hydrogen; at an OH bonded to one Si, whose proton is passed on by an OH bonded to one Si. A second learned potential made 170 further searches for saddles. 7 of the lowest paths were then tried in DFT. The record gives one that runs downhill from the gas if there is one, and otherwise the lowest, preferring those without side reactions. Each saddle has a negative curvature in DFT, and was followed down on both sides. A lower path, or another reaction altogether, may exist.", "clusters": "A value “on a cluster” is the slab's in ωB97M-V, plus the named method's less ωB97M-V's on H5Cl3O2Si2, which is cut from each structure around the reacting atoms, with H on its 4 cut bonds. A gas is its own cluster. Those runs are our DFT code's, all-electron and scalar-relativistic, with the functionals in x2c-TZVPPall with added diffuse functions, and with no counterpoise correction. CCSD(T) is on restricted Hartree–Fock orbitals, with a frozen core and frozen natural orbitals, in x2c-TZVPPall, and MP2 adds the step to x2c-QZVPPall with diffuse functions, without extrapolating. Whatever the cluster leaves out, such as most of a molecule's binding by dispersion, stays the hybrid's. As a test of the cut, the change from r²SCAN+rVV10 to ωB97M-V in the barrier differs by 0.01 eV between cluster and slab, or 1% of that value.", "zero_point_terms": "They are harmonic, from the vibrations of 8 atoms at and around the reacting bonds, with all the others held. Each is for r²SCAN+rVV10's own states, and needn't suit a method whose value is between others.", "warnings": "The optimiser's points go through the program's interface for dynamics, which can warn of a trajectory's energy whenever the search jumps to an unrelated structure. A real change of electronic state at a given structure shows against its single point, and is then listed as a doubt."}, "known_errors": ["This sort of step missed our check against measurements. Against 4 measured apparent activation energies, of silanes with silica's OH and of water with Al–CH₃, with zero-point terms added, r²SCAN+rVV10 was off by 0.27 eV on average (31% of their mean size), and too low in 2. On the same structures the error was 0.26 eV (30%) in HSE06-D3(BJ), 0.28 eV (33%) in rev-vdW-DF2, 0.48 eV (56%) in RPBE. Of 5 differences over 0.3 eV between those cases, r²SCAN+rVV10 had the right sign in 3, and was off by 0.45 eV (55%) on average. One reference was measured in supercritical CO₂, and one is our slope through two measured rates. No barrier of a metal precursor, or on a nitride, was checked. As a rough test of energies, one molecule's ligand exchanges in r²SCAN+rVV10 released this share of a whole cycle's measured heat, which includes the film's condensation: 72% for Al₂O₃.", "In 97 random steps of this kind, searched with one potential, a second search with twice the tries found a path more than 0.1 eV lower, or one with no barrier, in 16, where barriers averaged 0.9 eV. Three slower ones hadn't ended, and neither search can find a mechanism that wasn't among its routes.", "On our structures, mostly of non-metals, VASP's single points repeated 133 of r²SCAN+rVV10's barriers to 0.008 eV on average (1% of their mean size), and 159 reaction energies to 0.012 eV (1%). A finer k-mesh moved such values by under 0.01 eV on average (under 1%), and by 0.17 eV at most.", "Energies are electronic ones, extrapolated to no smearing, with no zero-point, thermal or entropy terms and no spin–orbit coupling. They hold for this slab and coverage, and the slab's size wasn't varied for this case."], "reacting_bonds": {"site_and_mechanism": "at an OH bonded to one Si, with that group's own hydrogen", "bonds_to_form": ["H108–Cl114", "Si112–O104"], "bonds_to_break": ["O104–H108", "Si112–Cl114"]}, "outcome": "One saddle was found on the path.", "values": [{"quantity": "barrier", "definition": "The energy of the saddle less that of the surface before the step. The path itself starts 0.05 eV above the latter, and no barrier between those two was calculated.", "eV": {"r²SCAN+rVV10": 1.43, "CCSD(T) on a cluster": 1.57, "HSE06-D3(BJ)": 1.5, "rev-vdW-DF2": 1.37, "RPBE": 1.65, "ωB97M-V": 1.52}, "agreement": "The slab's 4 methods with dispersion span 0.15 eV, or 10% of r²SCAN+rVV10's value.", "zero_point_term_to_add_eV": {"r²SCAN+rVV10": -0.07}}, {"quantity": "reverse barrier", "definition": "The energy of the saddle less that of the path's end.", "eV": {"r²SCAN+rVV10": 1.5, "CCSD(T) on a cluster": 1.67, "HSE06-D3(BJ)": 1.52, "rev-vdW-DF2": 1.41, "RPBE": 1.5, "ωB97M-V": 1.56}, "agreement": "The slab's 4 methods with dispersion span 0.15 eV, or 10% of r²SCAN+rVV10's value.", "zero_point_term_to_add_eV": {"r²SCAN+rVV10": -0.01}}, {"quantity": "reaction energy", "definition": "The energy of the products apart less that of the surface before the step. It's negative where the step releases energy. The surface after was relaxed from this path's end, and may not be in its lowest form.", "eV": {"r²SCAN+rVV10": 0.29, "CCSD(T) on a cluster": 0.2, "HSE06-D3(BJ)": 0.33, "rev-vdW-DF2": 0.26, "RPBE": 0.11, "ωB97M-V": 0.26}, "agreement": "The slab's 4 methods with dispersion agree on the sign, and span 0.07 eV, or 24% of r²SCAN+rVV10's value. RPBE, without dispersion, has the same sign as r²SCAN+rVV10.", "zero_point_term_to_add_eV": {"r²SCAN+rVV10": -0.11}}, {"quantity": "reaction energy before anything leaves", "definition": "The energy of the path's end less that of the surface before the step.", "eV": {"r²SCAN+rVV10": -0.06, "CCSD(T) on a cluster": -0.1, "HSE06-D3(BJ)": -0.02, "rev-vdW-DF2": -0.03, "RPBE": 0.15, "ωB97M-V": -0.05}, "agreement": "The slab's 4 methods with dispersion agree on the sign, and span 0.04 eV. RPBE, without dispersion, has the opposite sign to r²SCAN+rVV10.", "zero_point_term_to_add_eV": {"r²SCAN+rVV10": -0.05}}, {"quantity": "desorption energy of what leaves", "definition": "The energy of the products apart less that of the path's end. It includes the surface's relaxation afterwards, and no barrier to it was searched for.", "eV": {"r²SCAN+rVV10": 0.35, "CCSD(T) on a cluster": 0.3, "HSE06-D3(BJ)": 0.34, "rev-vdW-DF2": 0.3, "RPBE": -0.04, "ωB97M-V": 0.31}, "agreement": "The slab's 4 methods with dispersion agree on the sign, and span 0.05 eV, or 14% of r²SCAN+rVV10's value. RPBE, without dispersion, has the opposite sign to r²SCAN+rVV10.", "zero_point_term_to_add_eV": {"r²SCAN+rVV10": -0.06}}], "rate_constants": {"about": "log₁₀ of rates in s⁻¹ over one saddle at one site, by harmonic transition-state theory. Each takes its method's energies, and r²SCAN+rVV10's quantum vibrations of the atoms that the zero-point terms cover, with those under 50 cm⁻¹ raised to that. The spread is that of the methods with dispersion. It isn't the whole error, since tunnelling, other paths, anharmonic motion and the other atoms' entropy are left out. None is given where a barrier is too low for the theory, or from a molecule that the method binds by under 3kT. They haven't been checked against measurements, and aren't rates of growth or etching.", "tables": [{"of": "From the surface before the step over the saddle.", "rates": [{"celsius": 100, "log10_per_second": {"r²SCAN+rVV10": -6.7, "CCSD(T) on a cluster": -8.6, "HSE06-D3(BJ)": -7.6, "rev-vdW-DF2": -5.8, "RPBE": -9.5, "ωB97M-V": -7.8}, "spread_in_decades": 2.8}, {"celsius": 200, "log10_per_second": {"r²SCAN+rVV10": -2.8, "CCSD(T) on a cluster": -4.3, "HSE06-D3(BJ)": -3.5, "rev-vdW-DF2": -2.2, "RPBE": -5.1, "ωB97M-V": -3.7}, "spread_in_decades": 2.1}, {"celsius": 300, "log10_per_second": {"r²SCAN+rVV10": -0.3, "CCSD(T) on a cluster": -1.6, "HSE06-D3(BJ)": -0.9, "rev-vdW-DF2": 0.2, "RPBE": -2.2, "ωB97M-V": -1.1}, "spread_in_decades": 1.8}, {"celsius": 400, "log10_per_second": {"r²SCAN+rVV10": 1.4, "CCSD(T) on a cluster": 0.4, "HSE06-D3(BJ)": 0.9, "rev-vdW-DF2": 1.9, "RPBE": -0.2, "ωB97M-V": 0.8}, "spread_in_decades": 1.5}]}, {"of": "Backwards from the path's end over the saddle. The molecule can desorb instead, so this doesn't rank gases by how readily they react.", "rates": [{"celsius": 100, "log10_per_second": {"r²SCAN+rVV10": -8.0, "CCSD(T) on a cluster": -10.4, "HSE06-D3(BJ)": -8.3, "rev-vdW-DF2": -6.8, "RPBE": null, "ωB97M-V": -8.9}, "spread_in_decades": 3.6}, {"celsius": 200, "log10_per_second": {"r²SCAN+rVV10": -3.8, "CCSD(T) on a cluster": -5.7, "HSE06-D3(BJ)": -4.0, "rev-vdW-DF2": -2.8, "RPBE": null, "ωB97M-V": -4.5}, "spread_in_decades": 2.9}, {"celsius": 300, "log10_per_second": {"r²SCAN+rVV10": -1.1, "CCSD(T) on a cluster": -2.6, "HSE06-D3(BJ)": -1.3, "rev-vdW-DF2": -0.3, "RPBE": null, "ωB97M-V": -1.7}, "spread_in_decades": 2.3}, {"celsius": 400, "log10_per_second": {"r²SCAN+rVV10": 0.8, "CCSD(T) on a cluster": -0.5, "HSE06-D3(BJ)": 0.7, "rev-vdW-DF2": 1.5, "RPBE": null, "ωB97M-V": 0.3}, "spread_in_decades": 2.0}]}]}, "notes": ["A separate search over sites and conformers found no product of this equation alone that lies more than 0.05 eV below this path's."], "states": {"about": "All of these are r²SCAN+rVV10's, unless a key names another method. An atom's number is its place in the cell, and a bonded neighbour is any atom within about 1.3 times the sum of the covalent radii, which at a saddle can be a mere contact. Energies count from the surface before the step, with any arriving gas far away. An imaginary wavenumber is from DFT's curvature along a direction that the optimiser's model gave, so its size is a lower limit. Stiff vibrations are the harmonic ones above 1300 cm⁻¹, of the atoms around the reacting bonds alone. A slab's gap and edges are those of the whole thin slab at its k-points, surface states and underside included, so they aren't the material's own. Where a molecule has no bound empty level, its LUMO is a state of its box. The dipole is the whole cell's, and is positive where its positive end is on top.", "in_order": [{"state": "the surface before the step", "is": "a minimum", "energy_eV": 0.0, "lengths_Å": {"H108–Cl114": 3.13, "Si112–O104": 3.82, "O104–H108": 0.96, "Si112–Cl114": 2.02}, "stiff_vibrations_per_cm": [3795], "bonded_neighbours_Å": {"O104": "H108 0.96, Si81 1.62", "H108": "O104 0.96", "Si112": "O98 1.60, Cl114 2.02, Cl115 2.02, Cl113 2.03", "Cl114": "Si112 2.02"}, "bader_charges_e": {"O104": -1.45, "H108": 0.63, "Si112": 3.13, "Cl114": -0.76}, "gap_eV": {"r²SCAN+rVV10": 6.63, "HSE06-D3(BJ)": 7.7}, "band_edges_from_the_vacuum_eV": {"r²SCAN+rVV10": {"highest_filled": -8.24, "lowest_empty": -1.61}, "HSE06-D3(BJ)": {"highest_filled": -9.14, "lowest_empty": -1.44}}, "dipole_e_Å": -0.11}, {"state": "the path's start", "is": "a minimum", "energy_eV": 0.05, "lengths_Å": {"H108–Cl114": 3.57, "Si112–O104": 3.82, "O104–H108": 0.96, "Si112–Cl114": 2.03}}, {"state": "the saddle", "is": "a saddle", "energy_eV": 1.43, "lengths_Å": {"H108–Cl114": 1.7, "Si112–O104": 1.78, "O104–H108": 1.08, "Si112–Cl114": 2.52}, "angles_deg": {"O104–H108–Cl114": 135, "Si112–Cl114–H108": 58, "H108–O104–Si112": 95, "Cl114–Si112–O104": 72}, "imaginary_wavenumber_per_cm": 206, "stiff_vibrations_per_cm": [2014], "bonded_neighbours_Å": {"O104": "H108 1.08, Si81 1.70, Si112 1.78", "H108": "O104 1.08, Cl114 1.70", "Si112": "O98 1.65, O104 1.78, Cl113 2.05, Cl115 2.06, Cl114 2.52", "Cl114": "H108 1.70, Si112 2.52"}, "bader_charges_e": {"O104": -1.57, "H108": 0.61, "Si112": 3.12, "Cl114": -0.65}, "gap_eV": {"r²SCAN+rVV10": 5.37, "HSE06-D3(BJ)": 6.26}, "dipole_e_Å": -0.45}, {"state": "the path's end", "is": "a minimum", "energy_eV": -0.06, "lengths_Å": {"H108–Cl114": 1.3, "Si112–O104": 1.62, "O104–H108": 3.0, "Si112–Cl114": 4.19}, "stiff_vibrations_per_cm": [2639], "bonded_neighbours_Å": {"O104": "Si112 1.62, Si81 1.64", "H108": "Cl114 1.30", "Si112": "O98 1.61, O104 1.62, Cl115 2.03, Cl113 2.04", "Cl114": "H108 1.30"}, "bader_charges_e": {"O104": -1.67, "H108": 0.38, "Si112": 3.22, "Cl114": -0.37}, "gap_eV": {"r²SCAN+rVV10": 6.56, "HSE06-D3(BJ)": 7.67}, "dipole_e_Å": -0.14}, {"state": "the surface after the step", "is": "a minimum", "lengths_Å": {"Si112–O104": 1.62}, "bonded_neighbours_Å": {"O104": "Si112 1.62, Si81 1.64", "Si112": "O98 1.61, O104 1.62, Cl113 2.04, Cl115 2.04"}, "bader_charges_e": {"O104": -1.67, "Si112": 3.22}, "gap_eV": {"r²SCAN+rVV10": 6.54, "HSE06-D3(BJ)": 7.65}, "band_edges_from_the_vacuum_eV": {"r²SCAN+rVV10": {"highest_filled": -8.14, "lowest_empty": -1.61}, "HSE06-D3(BJ)": {"highest_filled": -9.06, "lowest_empty": -1.41}}, "dipole_e_Å": -0.11}, {"state": "the leaving gas", "is": "a molecule of HCl", "lengths_Å": {"H108–Cl114": 1.28}, "stiff_vibrations_per_cm": [2971], "bonded_neighbours_Å": {"H108": "Cl114 1.28", "Cl114": "H108 1.28"}, "bader_charges_e": {"H108": 0.29, "Cl114": -0.29}, "homo_lumo_gap_eV": {"r²SCAN+rVV10": 7.77, "HSE06-D3(BJ)": 8.29}}]}, "structures": {"about": "Positions in Å of the reacting groups and the atoms that hold them, with the vacuum along +z. The slab is periodic in its plane, so two bonded atoms may be printed a cell apart. The minima and saddles are r²SCAN+rVV10's.", "the path's start": "Si81 5.09 12.24 12.79; O98 1.36 11.22 13.80; O104 4.87 11.53 14.23; H108 5.10 10.60 14.31; Si112 1.27 10.97 15.38; Cl113 2.16 12.53 16.32; Cl114 2.21 9.25 15.90; Cl115 -0.67 10.86 15.93", "the saddle": "Si81 4.97 12.32 12.64; O98 1.97 11.32 13.70; O104 4.51 11.59 14.11; H108 5.17 11.36 14.94; Si112 3.02 11.11 14.95; Cl113 2.36 12.61 16.18; Cl114 4.96 10.76 16.51; Cl115 2.51 9.17 15.42", "the path's end": "Si81 5.01 12.28 12.74; O98 1.81 11.26 13.79; O104 4.51 11.56 14.12; H108 6.09 9.17 15.01; Si112 3.06 11.34 14.81; Cl113 2.71 12.90 16.08; Cl114 6.75 9.74 15.98; Cl115 3.08 9.64 15.93"}, "run_times": ["search for the lowest product with the learned potential PET-MAD and D3(BJ), 2 runs (115 to 117 atoms): 307 to 495 s each on 16 vCPUs (AMD EPYC, Intel Xeon).", "first guesses at the step's saddles with the learned potential PET-MAD and D3(BJ), 2 runs (115 to 117 atoms): 471 to 483 s each on 16 vCPUs (AMD EPYC, Intel Xeon).", "relaxations with a learned potential, and not DFT, 2 runs (113 to 115 atoms): 27 to 33 s each on one shared H100.", "checks of the proposed structures with the learned potential PET-MAD and D3(BJ), 3 runs (115 to 117 atoms): 29 to 267 s each on 8 vCPUs (AMD EPYC).", "r²SCAN+rVV10 relaxation in our DFT code, with the learned potential PET-MAD choosing the steps, 11 runs (112 to 115 atoms): 25 to 281 s each on 16 vCPUs (AMD EPYC, Intel Xeon).", "r²SCAN+rVV10 single point in our DFT code, with a search for lower electronic states, 14 runs (112 to 115 atoms): 40 to 168 s each on 16 vCPUs (AMD EPYC, AMD EPYC 9755, Intel Xeon).", "r²SCAN+rVV10 relaxation of a molecule in our DFT code, with the learned potential PET-MAD choosing the steps, 2 runs (2 to 5 atoms): 17 to 43 s each on 8 vCPUs (AMD EPYC, Intel Xeon).", "r²SCAN+rVV10 single point of a molecule in our DFT code, with a search for lower electronic states, 2 runs (2 to 5 atoms): 19 to 27 s each on 8 vCPUs (AMD EPYC, Intel Xeon).", "search for the step's paths with the learned potential PET-MAD and D3(BJ) (115 atoms): 3,568 s on 16 vCPUs (Intel Xeon).", "searches for saddles and their ends with a learned potential, and not DFT, 3 runs (115 atoms): 49 to 164 s each on one shared H100.", "turning groups about their bonds, with no energies: 3 s on 4 vCPUs (AMD EPYC).", "r²SCAN+rVV10 search for saddles and their ends in our DFT code, with the learned potential PET-MAD choosing the steps (115 atoms): 1,211 s on 16 vCPUs (Intel Xeon).", "rev-vdW-DF2 single point of a molecule in our DFT code, with a search for lower electronic states (2 atoms): 14 s on 8 vCPUs (AMD EPYC).", "RPBE single point of a molecule in our DFT code, with a search for lower electronic states (2 atoms): 6 s on 8 vCPUs (AMD EPYC).", "HSE06-D3(BJ) single point of a molecule in our DFT code, with a search for lower electronic states (2 atoms): 13 s on 8 vCPUs (AMD EPYC).", "ωB97M-V single point of a molecule in our DFT code, with a search for lower electronic states (2 atoms): 33 s on 8 vCPUs (AMD EPYC).", "rev-vdW-DF2 single point in our DFT code, with a search for lower electronic states (115 atoms): 30 s on 16 vCPUs (AMD EPYC).", "RPBE single point in our DFT code, with a search for lower electronic states (115 atoms): 31 s on 16 vCPUs (AMD EPYC).", "HSE06-D3(BJ) single point in our DFT code, with a search for lower electronic states (115 atoms): 15 s on one H100.", "ωB97M-V single point in our DFT code, with a search for lower electronic states (115 atoms): 25 s on one H100.", "rev-vdW-DF2 single points on 3 structures in our DFT code, with a search for lower electronic states (115 atoms): 90 s on 16 vCPUs (AMD EPYC).", "RPBE single points on 3 structures in our DFT code, with a search for lower electronic states (115 atoms): 66 s on 16 vCPUs (AMD EPYC).", "HSE06-D3(BJ) single points on 3 structures in our DFT code, with a search for lower electronic states (115 atoms): 54 s on one H100.", "ωB97M-V single points on 3 structures in our DFT code, with a search for lower electronic states (115 atoms): 75 s on one H100.", "r²SCAN+rVV10 force constants by finite differences in our DFT code, 4 runs (113 to 115 atoms): 339 to 589 s each on 16 vCPUs (AMD EPYC, Intel Xeon).", "r²SCAN+rVV10 force constants by finite differences in our DFT code (2 atoms): 27 s on 8 vCPUs (AMD EPYC).", "single points of a molecule or a capped cluster in HSE06-D3(BJ), ωB97M-V, r²SCAN+rVV10, in a triple-zeta basis, in our DFT code, 5 runs (2 to 12 atoms): 5 to 11 s each on 8 vCPUs (AMD EPYC).", "CCSD(T) of a molecule or a capped cluster in a triple-zeta basis, with MP2 in a quadruple-zeta one, in our DFT code, 4 runs (10 to 12 atoms): 41 to 76 s each on 16 vCPUs (AMD EPYC, Intel Xeon).", "CCSD(T) of a molecule or a capped cluster in a triple-zeta basis, with MP2 in a quadruple-zeta one, in our DFT code (2 atoms): 5 s on 8 vCPUs (AMD EPYC)."]}